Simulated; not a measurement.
{"formula": "LaIn2", "space_group": "Imma", "property": "Raman spectrum", "method": {"name": "harmonic modes at Γ, from force constants by displacements in r²SCAN", "program": "The DFT code, with our own scripts for the modes and their symmetries", "known_error": "In our tests on 8 metals, half of 23 measured Raman lines were met within 2.1%, but three were 13 to 15% off."}, "notes": ["The lines' areas aren't calculated.", "Scattering by magnons is left out.", "The k-points can move a metal's low modes far: in our tests a denser mesh raised one by half in one metal, and made a large imaginary one real in another."], "caution": "Some of these results are doubtful; see the notes after them.", "structure": {"cell": {"a": 4.778, "b": 7.75, "c": 9.219}, "sites": [["La", "4e", 0, 0.25, 0.0597], ["In", "8h", 0, 0.0536, 0.6597]], "relaxed_in": "r²SCAN", "starting_structure": "a calculated one from the Materials Project"}, "values": {"lines_allowed_by_symmetry": 9, "strongest_line_cm-1": null, "strongest_line_percent_of_area": null, "strongest_line_efficiency_1e-9_per_cm_per_sr": null, "total_efficiency_1e-9_per_cm_per_sr": null, "lines": [{"frequency_cm-1": 48, "symmetry": "B3g", "kinetic_energy_and_motion": "In 100%"}, {"frequency_cm-1": 66, "symmetry": "B1g", "kinetic_energy_and_motion": "In 100%"}, {"frequency_cm-1": 69, "symmetry": "Ag", "kinetic_energy_and_motion": "La 72%, In 28%"}, {"frequency_cm-1": 76, "symmetry": "B3g", "kinetic_energy_and_motion": "In 71%, La 29%"}, {"frequency_cm-1": 95, "symmetry": "B2g", "kinetic_energy_and_motion": "La 100%"}, {"frequency_cm-1": 121, "symmetry": "B3g", "kinetic_energy_and_motion": "La 70%, In 30%"}, {"frequency_cm-1": 127, "symmetry": "Ag", "kinetic_energy_and_motion": "In 78%, La 22%"}, {"frequency_cm-1": 140, "symmetry": "Ag", "kinetic_energy_and_motion": "In 94%"}, {"frequency_cm-1": 155, "symmetry": "B2g", "kinetic_energy_and_motion": "In 100%"}], "optical_modes_by_where_symmetry_allows_them": {"Raman": "3Ag + B1g + 2B2g + 3B3g", "infrared": "2B1u + 2B2u + B3u", "neither Raman nor infrared": "Au"}}, "ground_state": {"method": "r²SCAN", "program": "dft", "energy_above_hull_meV_per_atom": 0, "magnetic_order": "ferromagnetic"}, "notes_on_the_results": {"notes": ["In r²SCAN the crystal has no gap, so any laser would be in resonance.", "A separate calculation of its harmonic spectrum, by frozen waves, found no imaginary mode at its own wavevectors.", "The remaining notes are on the crystal's structure and ground state.", "Learned potentials relaxed some other structures of this formula and put them higher, and DFT didn't calculate them, so one may still be lower.", "DFT often gives a metal weak moments that the real one lacks, so this one's may not be real."]}, "run_times": {"this_property": ["r²SCAN finite-difference Γ-point phonons with their ground state (6 atoms, 576 k-points, spin-polarised): 3.5 min on 16 vCPUs (AMD EPYC)."]}}